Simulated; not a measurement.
{"material": "amorphous Ge₀.₆Mg₀.₄O₁.₆ on GaN", "family": "amorphous insulators on GaN and silicon carbide", "design": {"channel": "GaN", "host": "Ge", "guest": "Mg", "share": 0.4, "nitrogen": 0}, "what": "one cell of amorphous Ge₀.₆Mg₀.₄O₁.₆", "formula": "Mg18Ge27O72", "method": "Quenched from the melt with the learned potential PET-MAD, which also gave the vibrations, and relaxed with its cell in r²SCAN (our DFT code). The gap with vibrations is from one snapshot, so its difference from the gap at rest is noisy. A gap is at Γ. It passes over one filled level for every 20 anions, and up to as many empty ones that are spread over fewer than ten atoms. The optical permittivity is from r²SCAN in VASP.", "check_against_measurements": {"summary": "Barriers for holes were compared with 18 photoemission values from three groups, mostly of simple oxides on GaN. A change of insulator within one group's values was 0.63 eV off, against 1.03 eV for predicting no change, but among the metal oxides alone it was hardly better than predicting no change. Barriers for electrons failed the same check (1.6 eV off, no better than no change), and oxynitrides, the interface's own dipole and the other properties are unchecked.", "properties": {"barrier for holes": {"bar": "missed, with an error in a change of 0.63 eV, where 0.5 was allowed and predicting no change gives 1.03", "least_change_taken_as_resolved": "0.65 eV"}}, "failed": {"barrier for electrons": "an error in a change of 1.63 eV, against a bar of 0.50 and 1.60 for predicting no change"}}, "caveats": ["The hybrid's gaps of these glasses can miss those of real films by about 2 eV either way. Silica's is 9.9 eV against a measured 8.9 (Afanas'ev and Stesmans, 2000), and MgO's barriers on GaN are 2.3 eV for holes and 0.1 for electrons, against a measured 1.2 and 2.8 (Supardan and colleagues, 2019)."], "caution": "Some of these results are doubtful; see the notes after them.", "quench_ps": 14.7, "partly_crystallised": false, "density_g_cm3": 3.603, "optical_permittivity_zz": 2.713, "gap_ev": {"r2scan": 3.307, "hse06": 4.472, "dielectric_dependent_pbe0": 6.437, "dielectric_dependent_pbe0_with_vibrations": 6.113}, "cations": {"Ge": {"anions_around": 4.111, "median_bond_angstrom": 1.756}, "Mg": {"anions_around": 4.556, "median_bond_angstrom": 2.006}}, "largest_force_left_ev_angstrom": 0.043, "structure_from_learned_potential": {"lattice_angstrom": [[11.772, 0.0, 0.0], [0.0, 11.772, 0.0], [0.0, 0.0, 11.772]], "sites_fractional": [["Ge", 0.3476, 0.1292, 0.8095], ["O", 0.4792, 0.2142, 0.8053], ["Ge", 0.3417, 0.2196, 0.1211], ["O", 0.6605, 0.1657, 0.2594], ["O", 0.6923, 0.3927, 0.3736], ["O", 0.5052, 0.0916, 0.483], ["O", 0.7246, 0.6671, 0.3029], ["Ge", 0.8142, 0.9686, 0.1993], ["O", 0.5174, 0.7052, 0.1975], ["Ge", 0.8479, 0.5633, 0.5768], ["O", 0.5826, 0.3201, 0.0276], ["O", 0.3232, 0.8302, 0.0833], ["O", 0.2555, 0.3372, 0.1247], ["O", 0.5705, 0.9571, 0.6737], ["Mg", 0.4322, 0.8976, 0.729], ["O", 0.2948, 0.9814, 0.4455], ["O", 0.7646, 0.6645, 0.8705], ["O", 0.5773, 0.7155, 0.748], ["O", 0.2894, 0.2157, 0.4992], ["O", 0.3326, 0.7822, 0.3487], ["O", 0.3343, 0.8193, 0.6259], ["O", 0.8055, 0.438, 0.9419], ["O", 0.036, 0.8624, 0.7182], ["O", 0.2771, 0.3879, 0.6927], ["O", 0.4162, 0.5415, 0.7523], ["Ge", 0.3079, 0.8608, 0.9428], ["Mg", 0.495, 0.3853, 0.7237], ["O", 0.0357, 0.1781, 0.1141], ["Ge", 0.9675, 0.1049, 0.0082], ["Ge", 0.8063, 0.1963, 0.8273], ["Mg", 0.2925, 0.9565, 0.2629], ["O", 0.8429, 0.2387, 0.4633], ["Mg", 0.6892, 0.9983, 0.9924], ["O", 0.958, 0.8619, 0.4376], ["O", 0.7027, 0.5672, 0.5449], ["O", 0.5103, 0.6042, 0.9732], ["Ge", 0.5402, 0.2038, 0.9511], ["Mg", 0.2964, 0.5981, 0.3678], ["O", 0.0645, 0.2743, 0.6393], ["O", 0.8187, 0.6441, 0.0838], ["O", 0.3286, 0.5702, 0.5232], ["Ge", 0.887, 0.674, 0.9545], ["Ge", 0.5536, 0.0802, 0.198], ["O", 0.0996, 0.0075, 0.2879], ["Mg", 0.7402, 0.1288, 0.4013], ["O", 0.0806, 0.4761, 0.1354], ["O", 0.2543, 0.1102, 0.1794], ["O", 0.6924, 0.9026, 0.8668], ["Mg", 0.9223, 0.8297, 0.5984], ["O", 0.3801, 0.1944, 0.9803], ["Ge", 0.2327, 0.4843, 0.1151], ["O", 0.961, 0.641, 0.2808], ["O", 0.3185, 0.5585, 0.2088], ["Ge", 0.2939, 0.8324, 0.4846], ["Ge", 0.4799, 0.647, 0.8374], ["Ge", 0.5858, 0.9688, 0.5263], ["Mg", 0.9701, 0.4161, 0.9656], ["Ge", 0.2945, 0.5355, 0.6567], ["Ge", 0.9915, 0.9961, 0.3969], ["O", 0.3557, 0.0581, 0.6733], ["O", 0.5548, 0.0798, 0.0436], ["Mg", 0.1761, 0.7714, 0.6765], ["Ge", 0.8398, 0.699, 0.2182], ["Ge", 0.6067, 0.4721, 0.4789], ["O", 0.8688, 0.0486, 0.3123], ["O", 0.1756, 0.8205, 0.8828], ["O", 0.6701, 0.9532, 0.1748], ["O", 0.0202, 0.0895, 0.5052], ["O", 0.4564, 0.9821, 0.2463], ["O", 0.9142, 0.2216, 0.931], ["O", 0.7997, 0.3108, 0.7346], ["O", 0.2621, 0.5612, 0.9932], ["O", 0.1888, 0.6139, 0.725], ["O", 0.7256, 0.0229, 0.5248], ["O", 0.6196, 0.4532, 0.8144], ["O", 0.1588, 0.7753, 0.5067], ["O", 0.8589, 0.5295, 0.7205], ["Ge", 0.3625, 0.0968, 0.5252], ["O", 0.6828, 0.1469, 0.8925], ["Mg", 0.3933, 0.6634, 0.0912], ["Mg", 0.0393, 0.7, 0.4242], ["Mg", 0.1478, 0.5589, 0.8734], ["O", 0.5267, 0.5494, 0.3776], ["O", 0.9985, 0.5841, 0.9359], ["Mg", 0.1302, 0.2231, 0.4906], ["Mg", 0.6312, 0.4794, 0.9932], ["O", 0.8838, 0.8399, 0.2026], ["O", 0.9127, 0.4036, 0.2733], ["O", 0.0971, 0.3956, 0.857], ["O", 0.1285, 0.548, 0.37], ["O", 0.9339, 0.8164, 0.9444], ["O", 0.3933, 0.7736, 0.8527], ["O", 0.5389, 0.3847, 0.5689], ["O", 0.8466, 0.0334, 0.0637], ["O", 0.1025, 0.2556, 0.331], ["Ge", 0.8393, 0.37, 0.4001], ["Ge", 0.1181, 0.1512, 0.2352], ["O", 0.6237, 0.4846, 0.1634], ["O", 0.3583, 0.988, 0.8739], ["Mg", 0.4983, 0.83, 0.3014], ["O", 0.5518, 0.8519, 0.45], ["Ge", 0.0392, 0.8819, 0.8632], ["O", 0.9117, 0.457, 0.4942], ["Ge", 0.7656, 0.446, 0.799], ["Ge", 0.0277, 0.501, 0.2748], ["Mg", 0.6042, 0.3237, 0.2049], ["Ge", 0.7059, 0.7769, 0.7919], ["O", 0.0511, 0.0179, 0.9242], ["O", 0.4626, 0.2178, 0.2061], ["O", 0.8536, 0.0938, 0.7327], ["O", 0.7831, 0.8271, 0.6779], ["Ge", 0.1558, 0.315, 0.7479], ["Mg", 0.9211, 0.1881, 0.6054], ["O", 0.2149, 0.192, 0.8125], ["Mg", 0.7304, 0.9861, 0.7029], ["Ge", 0.5987, 0.5971, 0.2534], ["O", 0.9373, 0.6738, 0.5526]]}, "structure_after_r2scan": {"lattice_angstrom": [[12.026, -0.322, 0.04], [-0.322, 11.65, 0.049], [0.04, 0.049, 11.688]], "sites_fractional": [["Ge", 0.3479, 0.1366, 0.8156], ["O", 0.4831, 0.2195, 0.8057], ["Ge", 0.3423, 0.2256, 0.1195], ["O", 0.6579, 0.1705, 0.2577], ["O", 0.6927, 0.3922, 0.376], ["O", 0.4997, 0.1029, 0.4891], ["O", 0.7264, 0.6894, 0.2892], ["Ge", 0.8196, 0.9561, 0.1888], ["O", 0.5184, 0.7108, 0.1981], ["Ge", 0.8482, 0.5652, 0.581], ["O", 0.5883, 0.3223, 0.0335], ["O", 0.3248, 0.8369, 0.0921], ["O", 0.2581, 0.3395, 0.1197], ["O", 0.5636, 0.9607, 0.6799], ["Mg", 0.4203, 0.9099, 0.7357], ["O", 0.291, 0.9879, 0.4471], ["O", 0.7534, 0.6642, 0.904], ["O", 0.5839, 0.7121, 0.7602], ["O", 0.2917, 0.2253, 0.4994], ["O", 0.3319, 0.7911, 0.3338], ["O", 0.3274, 0.8276, 0.6304], ["O", 0.8036, 0.4347, 0.9406], ["O", 0.0499, 0.8532, 0.716], ["O", 0.2838, 0.388, 0.6903], ["O", 0.4152, 0.5472, 0.7562], ["Ge", 0.3067, 0.8621, 0.9493], ["Mg", 0.4883, 0.3909, 0.7261], ["O", 0.0461, 0.1753, 0.0984], ["Ge", 0.9704, 0.1027, 0.9947], ["Ge", 0.8014, 0.1939, 0.8184], ["Mg", 0.2986, 0.9407, 0.2419], ["O", 0.8338, 0.2258, 0.4632], ["Mg", 0.6838, 0.9983, 0.9983], ["O", 0.9654, 0.8566, 0.4438], ["O", 0.719, 0.5861, 0.5194], ["O", 0.5017, 0.6049, 0.9811], ["Ge", 0.5457, 0.2083, 0.9503], ["Mg", 0.2751, 0.6145, 0.3768], ["O", 0.0722, 0.2685, 0.6354], ["O", 0.8557, 0.6153, 0.0944], ["O", 0.3387, 0.5733, 0.5209], ["Ge", 0.8914, 0.6576, 0.9542], ["Ge", 0.5441, 0.0955, 0.1971], ["O", 0.091, 0.0028, 0.2765], ["Mg", 0.7404, 0.1114, 0.3891], ["O", 0.081, 0.4764, 0.1437], ["O", 0.2561, 0.1068, 0.1724], ["O", 0.6959, 0.9054, 0.8684], ["Mg", 0.927, 0.8247, 0.6069], ["O", 0.3854, 0.1983, 0.9802], ["Ge", 0.2289, 0.4862, 0.1231], ["O", 0.9566, 0.635, 0.2974], ["O", 0.3107, 0.563, 0.2198], ["Ge", 0.317, 0.8396, 0.4801], ["Ge", 0.4759, 0.6533, 0.8455], ["Ge", 0.5622, 0.9748, 0.5317], ["Mg", 0.9631, 0.4034, 0.9408], ["Ge", 0.3004, 0.5392, 0.6556], ["Ge", 0.9904, 0.9922, 0.3899], ["O", 0.3546, 0.0678, 0.677], ["O", 0.5515, 0.0811, 0.0444], ["Mg", 0.1749, 0.7618, 0.6568], ["Ge", 0.8521, 0.6947, 0.2174], ["Ge", 0.6154, 0.4816, 0.4769], ["O", 0.8672, 0.0354, 0.3088], ["O", 0.1731, 0.8161, 0.9038], ["O", 0.6786, 0.9438, 0.1692], ["O", 0.0183, 0.0905, 0.4963], ["O", 0.4601, 0.9852, 0.25], ["O", 0.9159, 0.2185, 0.9164], ["O", 0.7938, 0.3156, 0.7325], ["O", 0.2582, 0.5676, 0.0002], ["O", 0.1955, 0.6114, 0.7233], ["O", 0.7044, 0.9976, 0.506], ["O", 0.6109, 0.4492, 0.8238], ["O", 0.1826, 0.759, 0.4877], ["O", 0.8277, 0.5504, 0.7275], ["Ge", 0.3571, 0.1051, 0.5261], ["O", 0.6819, 0.1494, 0.8945], ["Mg", 0.3905, 0.666, 0.1], ["Mg", 0.0432, 0.7008, 0.4292], ["Mg", 0.1518, 0.5588, 0.875], ["O", 0.5372, 0.5547, 0.377], ["O", 0.9969, 0.5739, 0.9146], ["Mg", 0.1362, 0.2237, 0.4821], ["Mg", 0.6254, 0.4883, 0.9945], ["O", 0.8997, 0.8366, 0.1898], ["O", 0.9119, 0.3956, 0.2867], ["O", 0.1018, 0.3922, 0.8514], ["O", 0.1192, 0.5424, 0.3824], ["O", 0.9362, 0.8043, 0.9364], ["O", 0.3948, 0.7796, 0.8611], ["O", 0.5537, 0.398, 0.5784], ["O", 0.8506, 0.0312, 0.0551], ["O", 0.1115, 0.2513, 0.3201], ["Ge", 0.8321, 0.3635, 0.4107], ["Ge", 0.1213, 0.1463, 0.2235], ["O", 0.628, 0.4952, 0.163], ["O", 0.3536, 0.9923, 0.878], ["Mg", 0.4961, 0.8328, 0.302], ["O", 0.4899, 0.8588, 0.4668], ["Ge", 0.0466, 0.8736, 0.8621], ["O", 0.898, 0.441, 0.5199], ["Ge", 0.7522, 0.4425, 0.8024], ["Ge", 0.0244, 0.4981, 0.2809], ["Mg", 0.6121, 0.3329, 0.2103], ["Ge", 0.7118, 0.772, 0.8085], ["O", 0.0477, 0.0173, 0.9075], ["O", 0.4601, 0.226, 0.2075], ["O", 0.8413, 0.0952, 0.718], ["O", 0.7892, 0.8187, 0.6885], ["Ge", 0.1618, 0.3121, 0.745], ["Mg", 0.927, 0.1862, 0.5967], ["O", 0.2184, 0.1944, 0.8179], ["Mg", 0.7246, 0.9731, 0.6943], ["Ge", 0.6026, 0.6083, 0.2505], ["O", 0.9534, 0.6682, 0.5661]]}, "notes_on_the_results": {"known_limit": "Against 12 measured cases on GaN and SiC, ten of this method's conduction edges were within about 0.8 eV, as often high as low. MgO's was about 3 eV too low, and that of an oxide of Al and Ti 1.5 eV too high. So a change in the barrier for electrons between insulators was no better than predicting none. "}, "run_times": ["r²SCAN and HSE06 on the channel's crystal in our DFT code (4 atoms): 11 s on 16 vCPUs (Intel Xeon).", "melt, quench and vibrations of the glass with PET-MAD, 6 runs (117 atoms): 1,031 to 1,097 s each on 4 vCPUs (Intel Xeon).", "r²SCAN relaxation of the glass in our DFT code, 6 runs (117 atoms): 153 to 381 s each on 16 vCPUs (AMD EPYC, Intel Xeon).", "levels of the glass in our DFT code, once with HSE06 and twice with dielectric-dependent PBE0, 6 runs (117 atoms): 289 to 491 s each on 16 vCPUs (AMD EPYC).", "melt and quench of the insulator on the channel with PET-MAD, 10 runs (302 atoms): 1,210 to 2,811 s each on 16 vCPUs (AMD EPYC).", "r²SCAN relaxation of the stack in our DFT code, 10 runs (392 atoms): 308 to 694 s each on 16 vCPUs (AMD EPYC, Intel Xeon)."]}